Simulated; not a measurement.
{"formula": "AgPd(IO3)3", "space_group": "P-1", "property": "refractive index and optical absorption", "method": {"name": "r²SCAN by independent particles, moved to HSE06's gap, without excitons, local fields, phonons or spin–orbit coupling", "program": "dft", "known_error": "In our tests on 54 crystals with direct gaps over 1.2 eV, it missed the refractive index measured below the gap by 3% on average, while Abbe numbers were about a quarter too high, and absorption near the edge was often only half the measured."}, "notes": ["If p, d or f levels of I form a band edge, spin–orbit coupling mixes them, which can brighten a weak or forbidden transition, though not one that parity forbids, and can shrink the spread between polarisations.", "If this gap lies between the filled and the empty d levels of Pd, excitations within that shell can absorb light far below it.", "The onsets share the error of HSE06's gap. We have no test on such crystals, and in our tests on nine compounds of Pd, Pt or Ir without moments, none an oxide, fluoride or chloride, HSE06 missed the measured gap by 0.3 eV on average, either way.", "Coordinates of k are in the reciprocal axes of the conventional cell.", "The remaining notes are on the crystal's structure and ground state.", "r²SCAN puts Cu's and Ag's filled d levels too high, so such a compound's gap is typically 0.8 to 1.5 eV too narrow, and can close."], "caution": "Some of these results are doubtful; see the notes after them.", "values": {"refractive_index_at_long_wavelengths": 2.08, "electronic_permittivity": 4.34, "refractive_index_at_589_nm": 2.15, "refractive_index_at_589_nm_by_polarisation": {"at 26° from b": 2.08, "at 28° from a": 2.15, "at 44° from c": 2.23}, "birefringence_at_long_wavelengths": 0.139, "birefringence_at_589_nm": 0.155, "abbe_number": 20, "onset_of_direct_absorption_at_1_per_μm_eV": 3.37, "onset_above_band_gap_eV": 0.06, "onset_of_direct_absorption_at_10_per_μm_eV": 4.54, "direct_absorption_at_589_nm_per_μm": 0, "efficiency_of_an_ideal_solar_cell_0.5_μm_thick_by_direct_absorption_percent": 1.7}, "structure": {"cell": {"a": 7.385, "b": 8.078, "c": 8.519, "alpha": 63.18, "beta": 76.7, "gamma": 82.74}, "sites": [["Ag", "2i", 0.3085, 0.164, 0.1635], ["Pd", "1a", 0, 0, 0], ["Pd", "1b", 0, 0, 0.5], ["I", "2i", 0.2588, 0.6448, 0.7632], ["I", "2i", 0.2815, 0.2054, 0.5992], ["I", "2i", 0.3045, 0.7114, 0.2145], ["O", "2i", 0.0817, 0.2222, 0.7703], ["O", "2i", 0.107, 0.861, 0.7236], ["O", "2i", 0.137, 0.2272, 0.438], ["O", "2i", 0.2198, 0.56, 0.0018], ["O", "2i", 0.2724, 0.9329, 0.014], ["O", "2i", 0.3253, 0.4466, 0.5065], ["O", "2i", 0.3319, 0.828, 0.3469], ["O", "2i", 0.4512, 0.3282, 0.8649], ["O", "2i", 0.4781, 0.764, 0.6874]], "relaxed_in": "r²SCAN", "starting_structure": "a measured one from the Crystallography Open Database"}, "ground_state": {"method": "r²SCAN", "program": "dft", "energy_above_hull_meV_per_atom": 6, "magnetic_order": "none"}, "notes_on_the_results": {"notes": ["Every transition is moved up by 1.44 eV, which makes the least direct gap 3.37 eV, as in HSE06. The band gap in HSE06 is 3.31 eV, and without phonons nothing is absorbed between the two.", "The transition across r²SCAN's least direct gap, at the zone-boundary point k = (0.5, 0, 0.5), is weak: its Kane energy 2|p|²/m is 0.12 eV, as a mean over polarisations. The first transition at that point whose mean Kane energy is 1 eV or more lies 2.29 eV higher.", "Some polarisation reaches 1 per μm at 3.37 eV, and at 3.69 eV all of them do, a spread of 0.33 eV. The first polarisation lies at 11° from c and the last at 31° from a, 73° apart.", "Up to 10 eV, the mean ε₂, smoothed by 0.1 eV, has a peak of 5.6 at 6.6 eV.", "Spin–orbit coupling, which is left out, narrows the least direct gap by 0.06 eV, and may move the onsets by as much."]}, "run_times": {"this_property": ["HSE06 single point with band energies (28 atoms, 3×3×3 k-mesh, bands at 8 k-points): 1.9 min on 32 vCPUs (Intel Xeon).", "r²SCAN single point with independent-particle optics, 2 runs (28 atoms, 48 k-points): 16 s (1 k-point for the optics, 52 empty bands) and 5.1 min (101 empty bands, k·p interpolation between the k-points) on 16 vCPUs (AMD EPYC).", "Together these used 2.4 vCPU-hours."]}}